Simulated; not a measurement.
{"subject": "A step of wet etching: the In–O bond of In(OH)₂(H₂O)–OIn(OH)₂(H₂O), attacked in water by OH⁻, with 3 further water molecules", "context": "The cluster is a free molecule that stands for one site of In₂O₃, with no lattice to hold it. A metal starts with at most four neighbours here, fewer than it has in many solids, and so may react far more easily than its film. Its levels include its uptake of water, which is taken to be fast, so they aren't like for like with a nonmetal's. It can take up only the case's own few waters, which it shares with any second metal, so it may still have too few. The etchant is met in TMAH, KOH and ammonia baths. Clusters and etchants are crossed systematically, so this needn't be a workable etch, and one step's rate isn't a film's etch rate.", "cluster_smiles": "[OH][In]([OH])(<-[OH2])[O:2][In:1]([OH])([OH])<-[OH2]", "etchant_smiles": "[OH-:3]", "numbered_atoms": "1 is the centre, 2 leaves it, and 3 or an atom like it attacks. Protons on N, O, S and halogens are free to move, so the names are of the starting forms.", "total_charge": -1, "method": {"search": "A learned potential (OrbMol-v2), with a correction for the solvent that we fitted to DFT, searched at random for the complexes, intermediates and saddles, with protons passing directly or by way of the other molecules. It kept only paths on which the named etchant breaks the named bond, though a water may bind the centre too, and which leave the cluster's other bonds whole. So an attack by another of the molecules, on another bond or on a capping group may be faster. It also left out structures with a further bridge to a metal, which can be much lower. Most of that search ran on a quicker network that we taught to copy the potential, which then refined the lowest. A second search tried more of the waters on each metal, and other ways of sharing them and their protons, at the minima and saddles of the likelier paths, and a third did so again at those that then seemed to decide the barrier. DFT converged those that seemed clearly lower, and ωB97M-V chose among them. B3LYP-D4 binds each of a metal's ligands about 10 kJ/mol more weakly than ωB97M-V. That, and its liking for H₃O⁺, were then allowed for in choosing those forms, the paths and the side wells. All structures are closed shells, so no path by way of radicals, or of the solid's own electrons and holes, was searched.", "structures_and_vibrations": "B3LYP-D4 in PySCF, in a C-PCM continuum of water with SMD's radii (but at least 2 Å for metals), then converged the lowest candidates, followed each saddle downhill to both its ends by relaxations in short steps, and gave the vibrations, by differences of its forces. Its basis is def2-SVP on H to F, and def2-TZVP on heavier atoms without the main groups' f functions, with diffuse functions on N, chalcogens and halogens. Every structure, vibration and energy here is from DFT or beyond. ", "energies": "Final energies are single points by PySCF, in the def2-TZVPD basis with density fitting, in SMD's continuum of water at 25 °C, with SMD18's radii for Br and I and at least 2 Å for each metal. Elements past Kr have def2's scalar-relativistic core potentials, and there is no other relativity, no spin–orbit coupling and no counterpoise correction. The second continuum is C-PCM, with 1.2 times the van der Waals radii (1.32 Å for H, and at least 2.4 Å for metals) and no surface tensions. The values in a vacuum are on the same structures. There most ions with two or more negative charges don't bind their last electrons, which only the basis holds in. CCSD(T) is a composite estimate of its basis limit in a vacuum, with ωB97M-V's solvation energy added: Hartree–Fock in quadruple zeta, MP2's correlation extrapolated from triple and quadruple zeta (both by PySCF), and Psi4's DLPNO-CCSD(T) less its local MP2 in triple zeta, with its normal cut-offs, but for a tight one on pairs and looser ones on triples. The bases are jun-cc-pV(n+d)Z for H, B to F and Al to Cl, cc-pwCVnZ for the d block, and aug-cc-pwCVnZ less its highest diffuse shell for the heavier p block, with core potentials from Cu on. The d block's outer cores and the heavier p block's d shells are correlated, and other cores are frozen. On 14 small reactions of ours, the local approximation was 0.014 eV (0.6% of their mean size) from canonical CCSD(T) on average, and at most 0.04 eV (3%), and bound every complex a little too weakly.", "charges_and_bond_orders": "Charges, Wiberg's bond orders (both in intrinsic atomic orbitals) and frontier levels are ωB97M-V's in SMD. Atoms are numbered by their lines in that point's own structure, and angles are in degrees.", "free_energies": "A free energy adds to each method's energy the zero-point and thermal terms of a rigid rotor and harmonic oscillator, with Grimme's free-rotor entropy for soft modes, at 1 mol/L. Each state is the lowest arrangement that was found for it, with no symmetry number or entropy of conformers, so values are for one bond. Changes of conformer and of hydrogen bonds, the moves of protons away from an intermediate's centre or within the reactants' and products' complexes, and a metal's uptake of water are all taken to be fast.", "barriers_and_rates": "The barrier is the largest rise in free energy along the path, from the separate reactants, their complex, or any intermediate that is reached before that rise's top. B3LYP-D4, with estimated thermal terms, judges which minima off the path are so reached. But where such a minimum seemed deep enough to raise the barrier, and its way in lay within about 30 kJ/mol of that top, ωB97M-V at 25 °C settles it for all methods. Every method's barrier is along the path that is lowest by ωB97M-V, which needn't be its own lowest. Rates are Eyring's, with no tunnelling or recrossing. The continuum is that of pure water at 25 °C at every temperature, which is a rough stand-in for a hot or concentrated bath, and its own entropy is counted in the energy. Bringing molecules together costs a gas's entropy here, so a barrier from the separate reactants probably grows too fast with temperature, by roughly 15 kJ/mol in 100 K, and these rates give no reliable activation energy."}, "known_errors": "These calculations missed their check against measurements, in every method. On 31 measured rates of molecules in water, ωB97M-V's barriers are 13 kJ/mol (17%) off on average, which is over a hundredfold in rate. It orders 49 of 53 clearly different pairs of molecules' rates rightly, but its differences are about as far off as the measured ones are large. Against 19 etch rates of Si, Ge and their compounds, each taken as one site's barrier, it's 27 kJ/mol (30%) off, and orders only 16 of 21 clear pairs rightly, so it doesn't predict selectivities. Its 22 activation energies are 30 kJ/mol (51%) too low on average. No molecule tested an oxidation, fluoride's attack on Si, or any bond of Si or Ge but Si–O, and nothing tested HfO₂, ZrO₂, a low-k film or any III–V compound but AlN. For metals, ωB97M-V's barriers are 15 kJ/mol (29%) too low on average for eight exchanges on dissolved Al and Ga. Against nine etch rates of metals' oxides they are 44 (54%) too low, and order only 8 of 14 clear pairs rightly. Water's own path also runs in such a bath, so a barrier above water's doesn't mean that this etchant slows the step. In our own tests, three new searches in place of the one, with an earlier and less thorough way of following them up, moved 102 barriers by 4 kJ/mol (6%) on average, 13 of them by over 10, and by at most 26. Converging and vibrating the structures again in a triple-zeta basis on every atom moved 21 smaller cases' barriers by 1.2 kJ/mol (1.4%) on average, and by at most 4. The forces leave out the grid's response. Adding it, on a finer grid, moved 34 structures' free energies by 0.3 kJ/mol on average (0.4% of a typical barrier), and by at most 3.", "separate_reactants": {"about": "The zero of every level is the cluster alone at 1 mol/L, and the etchant together with its waters at 1 mol/L, each in the continuum. The cluster's form has OH(In) and OH(In)(In) in place of the named form's O(In)(In) and OH₂(In), since none was found that is clearly lower by ωB97M-V. Its metal has taken up no more water there, so the other levels include any that it then binds.", "cluster": {"centre": "In6", "centre's_charge": 1.66, "centre's_neighbours": [{"atoms": "In6–O5", "group": "OH(In), which leaves", "length_ang": 2.16, "bond_order": 0.38, "charge": -0.91, "hydrogen_bonds_accepted": 0}, {"atoms": "In6–O7", "group": "OH", "length_ang": 2.063, "bond_order": 0.56, "charge": -0.96, "hydrogen_bonds_accepted": 1, "angle_from_the_leaving_atom": 94}, {"atoms": "In6–O8", "group": "OH", "length_ang": 2.091, "bond_order": 0.5, "charge": -0.92, "hydrogen_bonds_accepted": 1, "angle_from_the_leaving_atom": 99}, {"atoms": "In6–O9", "group": "OH", "length_ang": 2.041, "bond_order": 0.64, "charge": -0.98, "hydrogen_bonds_accepted": 0, "angle_from_the_leaving_atom": 112}], "highest_filled_eV": -10.6, "lowest_empty_eV": -0.136}, "etchant_with_its_waters": {"molecules": "OH⁻ + 3 H₂O", "highest_filled_eV": -9.85}}, "mechanism": "hydrolysis, in which the metal's uptake of water isn't counted as a step of its own", "lowest_path_found": [{"point": "the reactants' complex", "molecules": "In₂H₁₃O₁₀⁻ + H₂O", "free_energy_at_25_C_kJ_per_mol": {"ωB97M-V": -68.8, "PBE0-D3(BJ)": -47.9, "r²SCAN-D4": -75.5, "LC-ωPBE-D3(BJ)": -53.7, "ωB97M-V in C-PCM": -98.1}, "energy_without_thermal_terms_by_ωB97M-V_kJ_per_mol": -152.2, "centre": "In6", "centre's_charge": 1.53, "centre's_neighbours": [{"atoms": "In6–O5", "group": "OH(In), which leaves", "length_ang": 2.206, "bond_order": 0.34, "charge": -0.91, "hydrogen_bonds_accepted": 0}, {"atoms": "In6–O7", "group": "OH₂", "length_ang": 2.317, "bond_order": 0.26, "charge": -0.77, "hydrogen_bonds_accepted": 0, "angle_from_the_leaving_atom": 87}, {"atoms": "In6–O8", "group": "OH", "length_ang": 2.125, "bond_order": 0.5, "charge": -1.04, "hydrogen_bonds_accepted": 0, "angle_from_the_leaving_atom": 89}, {"atoms": "In6–O9", "group": "OH", "length_ang": 2.153, "bond_order": 0.41, "charge": -0.94, "hydrogen_bonds_accepted": 1, "angle_from_the_leaving_atom": 90}, {"atoms": "In6–O10", "group": "OH₂", "length_ang": 2.39, "bond_order": 0.22, "charge": -0.75, "hydrogen_bonds_accepted": 0, "angle_from_the_leaving_atom": 79}, {"atoms": "In6–O11", "group": "OH", "length_ang": 2.119, "bond_order": 0.51, "charge": -1.03, "hydrogen_bonds_accepted": 0, "angle_from_the_leaving_atom": 165}]}, {"point": "saddle 1", "what": "Between the two ends of its descents, In6–O5 breaks.", "unstable_mode_per_cm": "86i", "that_mode_mostly_changes": ["O5–In6"], "free_energy_at_25_C_kJ_per_mol": {"ωB97M-V": -36.1, "PBE0-D3(BJ)": -28.9, "r²SCAN-D4": -44.2, "LC-ωPBE-D3(BJ)": -27.7, "ωB97M-V in C-PCM": -69.0}, "energy_without_thermal_terms_by_ωB97M-V_kJ_per_mol": -117.3, "centre": "In6", "centre's_charge": 1.57, "centre's_neighbours": [{"atoms": "In6–O5", "group": "OH(In), which leaves", "length_ang": 3.197, "bond_order": 0.06, "charge": -0.92, "hydrogen_bonds_accepted": 1}, {"atoms": "In6–O7", "group": "OH", "length_ang": 2.094, "bond_order": 0.55, "charge": -1.02, "hydrogen_bonds_accepted": 0, "angle_from_the_leaving_atom": 175}, {"atoms": "In6–O8", "group": "OH", "length_ang": 2.065, "bond_order": 0.56, "charge": -0.96, "hydrogen_bonds_accepted": 1, "angle_from_the_leaving_atom": 80}, {"atoms": "In6–O9", "group": "OH", "length_ang": 2.088, "bond_order": 0.52, "charge": -0.96, "hydrogen_bonds_accepted": 1, "angle_from_the_leaving_atom": 77}, {"atoms": "In6–O11", "group": "OH", "length_ang": 2.099, "bond_order": 0.49, "charge": -0.92, "hydrogen_bonds_accepted": 1, "angle_from_the_leaving_atom": 70}]}, {"point": "the products' complex", "molecules": "InH₆O₅⁻ + InH₇O₅ + H₂O", "free_energy_at_25_C_kJ_per_mol": {"ωB97M-V": -44.2, "PBE0-D3(BJ)": -35.2, "r²SCAN-D4": -55.3, "LC-ωPBE-D3(BJ)": -36.8, "ωB97M-V in C-PCM": -71.1}, "energy_without_thermal_terms_by_ωB97M-V_kJ_per_mol": -120.8, "centre": "In6", "centre's_charge": 1.58, "centre's_neighbours": [{"atoms": "In6–O5", "group": "OH(In), which leaves", "length_ang": 4.042, "bond_order": 0, "charge": -0.93, "hydrogen_bonds_accepted": 1}, {"atoms": "In6–O7", "group": "OH", "length_ang": 2.111, "bond_order": 0.52, "charge": -1.03, "hydrogen_bonds_accepted": 0}, {"atoms": "In6–O8", "group": "OH₂", "length_ang": 2.191, "bond_order": 0.33, "charge": -0.78, "hydrogen_bonds_accepted": 0}, {"atoms": "In6–O9", "group": "OH", "length_ang": 2.077, "bond_order": 0.57, "charge": -1.01, "hydrogen_bonds_accepted": 0}, {"atoms": "In6–O10", "group": "OH₂", "length_ang": 2.294, "bond_order": 0.27, "charge": -0.77, "hydrogen_bonds_accepted": 0}, {"atoms": "In6–O11", "group": "OH", "length_ang": 2.109, "bond_order": 0.48, "charge": -0.93, "hydrogen_bonds_accepted": 1}]}], "barrier": {"at_25_C_kJ_per_mol": {"ωB97M-V": 32.7, "PBE0-D3(BJ)": 18.9, "r²SCAN-D4": 31.3, "LC-ωPBE-D3(BJ)": 26.0, "ωB97M-V in C-PCM": 29.1}, "range_over_the_methods_kJ_per_mol": 13.8, "that_range_as_percent_of_ωB97M-V's_barrier": 42, "by_ωB97M-V_it_runs": "from the reactants' complex to saddle 1", "its_parts_by_ωB97M-V_kJ_per_mol": {"energy_in_a_vacuum": 0.2, "the_continuum": 34.7, "zero_point_energy": -0.8, "thermal_enthalpy": -1.2, "minus_T_times_entropy": -0.2}, "the_same_rise_by_the_structures'_B3LYP-D4_kJ_per_mol": 23.6}, "rates": [{"celsius": 25, "barrier_by_ωB97M-V_kJ_per_mol": 32.7, "log10_of_the_rate_per_second_with_1_mol_per_L_of_etchant": {"ωB97M-V": 7.1, "PBE0-D3(BJ)": 9.5, "r²SCAN-D4": 7.3, "LC-ωPBE-D3(BJ)": 8.2, "ωB97M-V in C-PCM": 7.7}}, {"celsius": 80, "barrier_by_ωB97M-V_kJ_per_mol": 33.2, "log10_of_the_rate_per_second_with_1_mol_per_L_of_etchant": {"ωB97M-V": 8.0, "PBE0-D3(BJ)": 10.0, "r²SCAN-D4": 8.2, "LC-ωPBE-D3(BJ)": 8.9, "ωB97M-V in C-PCM": 8.5}}], "net_reaction": {"about": "That bond's reaction with the neutral reagent, between separate molecules in the continuum with no explicit water, each at 1 mol/L but for water, which is pure. The form of [OH][In]([OH])(<-[OH2])[O][In]([OH])([OH])<-[OH2] that is used has OH(In) and OH(In)(In) in place of the named form's O(In)(In) and OH₂(In), since none was found that is clearly lower by ωB97M-V. Against eight measured equilibria, ωB97M-V's net reactions are 28 kJ/mol (109%) too favourable for the four in which HF replaces a borate's OH, and 6 (47%) off on average for the rest.", "smiles": "O + [OH][In]([OH])(<-[OH2])[O][In]([OH])([OH])<-[OH2] >> [OH][In]([OH])([OH])<-[OH2] + [OH][In]([OH])([OH])<-[OH2]", "free_energy_at_25_C_kJ_per_mol": {"ωB97M-V": 30.0, "PBE0-D3(BJ)": 34.8, "r²SCAN-D4": 37.1, "LC-ωPBE-D3(BJ)": 31.7, "CCSD(T)": 29.2, "ωB97M-V in C-PCM": 39.4}, "energy_without_thermal_terms_by_ωB97M-V_kJ_per_mol": 70.7}, "starts_in_the_search": 12226, "series": ["M(OH)₂(H₂O)–OM(OH)₂(H₂O), in which what changes is the element M", "In(OH)₂(H₂O) bound to a metal through O, in which what changes is the group that leaves", "In(OH)₂(H₂O)–OIn(OH)₂(H₂O) with each etchant"], "structures_ang": {"the separate cluster": ["O 0.322 1.838 3.271", "In 0.537 1.237 1.348", "O 1.541 2.060 -0.217", "O 1.267 -0.824 1.585", "O -1.245 0.577 0.370", "In -0.916 -0.709 -1.333", "O 0.227 0.681 -2.341", "O 0.391 -2.078 -0.445", "O -2.656 -1.521 -2.023", "H 0.375 2.805 3.319", "H 1.168 1.620 -1.017", "H 0.954 -1.406 0.780", "H 2.234 -0.898 1.639", "H 0.788 0.245 -3.000", "H -0.058 -2.907 -0.220", "H -1.901 0.219 0.989", "H -3.028 -0.939 -2.705"], "the reactants' complex": ["O -3.513 2.061 0.633", "In -1.825 1.122 -0.125", "O -0.623 2.797 0.930", "O -0.741 1.717 -1.830", "O -0.609 -0.139 1.102", "In 1.567 -0.309 0.777", "O 1.121 -0.099 -1.488", "O 1.806 -0.724 2.847", "O 1.722 1.839 0.780", "O 0.890 -2.566 0.379", "O 3.505 -0.866 0.127", "O -0.708 -2.149 -1.740", "O -2.682 -0.614 -1.035", "H -4.288 1.522 0.413", "H -0.874 2.879 1.863", "H -0.416 2.623 -1.718", "H 0.489 0.672 -1.659", "H 0.587 -0.881 -1.760", "H 2.729 -0.966 3.011", "H 0.358 2.454 0.925", "H 2.285 2.117 1.517", "H -1.000 -1.024 1.158", "H 4.032 -1.089 0.908", "H 0.279 -2.568 -0.405", "H -1.526 -1.584 -1.516", "H -0.968 -2.773 -2.433", "H -3.257 -0.361 -1.774", "H 1.659 -3.093 0.112"], "saddle 1": ["O 1.603 1.494 -1.410", "In -0.124 2.023 -0.374", "O -1.337 1.442 -2.224", "O 1.152 2.290 1.516", "O -1.223 0.560 0.614", "In 1.036 -1.687 0.875", "O 2.600 -3.045 1.183", "O 1.219 -1.224 -1.129", "O -0.717 -2.724 1.335", "O -2.664 -1.563 -0.116", "O 1.369 -0.146 2.261", "O -1.118 -1.167 -2.389", "O -0.722 3.999 -0.322", "H 2.377 1.779 -0.903", "H -0.996 1.847 -3.037", "H 0.684 2.776 2.212", "H 1.278 1.332 1.870", "H 2.518 -3.431 2.068", "H 1.451 -0.268 -1.230", "H -0.517 -3.672 1.361", "H -1.271 0.439 -2.361", "H -1.107 0.644 1.571", "H 2.185 -0.335 2.748", "H -2.265 -0.687 0.139", "H -0.224 -1.247 -1.935", "H -1.756 -1.416 -1.677", "H -1.376 4.158 -1.020", "H -2.052 -2.172 0.373"], "the products' complex": ["O 1.542 0.917 -1.294", "In -0.197 1.973 -0.709", "O -1.209 1.507 -2.533", "O 0.888 2.074 1.355", "O -1.793 1.075 0.353", "In 0.759 -1.981 1.054", "O 2.795 -2.531 0.985", "O 0.745 -1.498 -1.083", "O 0.142 -3.872 1.649", "O -1.453 -1.394 0.895", "O 0.960 -0.310 2.325", "O -1.562 -1.101 -2.401", "O -0.093 4.051 -0.700", "H 2.251 1.068 -0.650", "H -0.640 1.708 -3.290", "H 0.404 2.622 1.991", "H 0.913 1.131 1.757", "H 3.322 -1.765 0.713", "H 1.131 -0.548 -1.195", "H -0.826 -3.912 1.661", "H -1.464 -0.097 -2.480", "H -1.866 1.497 1.221", "H 1.806 -0.388 2.792", "H -1.591 -0.392 0.677", "H -0.156 -1.443 -1.512", "H -2.335 -1.233 -1.832", "H -0.554 4.392 -1.482", "H -1.918 -1.550 1.732"]}, "run_times": ["search by a learned potential (OrbMol-v2) plus a model of solvation (28 atoms): 692 s on 32 vCPUs (AMD EPYC).", "convergence of saddles, with the descents to their ends, by B3LYP-D4 in C-PCM water, in PySCF, 2 runs (28 atoms): 616 to 880 s each on 16 vCPUs (AMD EPYC, Intel Xeon).", "relaxation of the lowest candidates by B3LYP-D4 in C-PCM water, in PySCF, 4 runs (28 atoms): 206 to 515 s each on 16 vCPUs (AMD EPYC).", "search by a learned potential (OrbMol-v2) plus a model of solvation, 7 runs (11 to 28 atoms): 74 to 787 s each on 16 vCPUs (AMD EPYC, Intel Xeon).", "vibrations by B3LYP-D4 in C-PCM water, in PySCF, 4 runs (28 atoms): 526 to 1,049 s each on 32 vCPUs (AMD EPYC).", "def2-TZVPD single points in PySCF, in four functionals in SMD water, and in ωB97M-V also in C-PCM and a vacuum, 6 runs (28 atoms): 776 to 1,107 s each on 8 vCPUs (AMD EPYC, Intel Xeon).", "relaxation of the lowest candidates by B3LYP-D4 in C-PCM water, in PySCF, 2 runs (17 atoms): 216 to 218 s each on 8 vCPUs (AMD EPYC, Intel Xeon).", "vibrations by B3LYP-D4 in C-PCM water, in PySCF, 2 runs (17 atoms): 328 to 355 s each on 16 vCPUs (AMD EPYC).", "def2-TZVPD single points in PySCF, in four functionals in SMD water, and in ωB97M-V also in C-PCM and a vacuum, 5 runs (3 to 17 atoms): 18 to 475 s each on 4 vCPUs (AMD EPYC).", "relaxation of the lowest candidates by B3LYP-D4 in C-PCM water, in PySCF, 3 runs (3 to 11 atoms): 17 to 154 s each on 4 vCPUs (AMD EPYC, Intel Xeon).", "vibrations by B3LYP-D4 in C-PCM water, in PySCF, 3 runs (3 to 11 atoms): 7 to 196 s each on 4 vCPUs (AMD EPYC).", "search by a learned potential (OrbMol-v2) plus a model of solvation, 2 runs (3 to 10 atoms): 10 to 211 s each on 4 vCPUs (AMD EPYC)."]}